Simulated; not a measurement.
{"material": "amorphous Y₀.₈Si₀.₂O₁.₃₇N₀.₁₅ on GaN", "family": "amorphous insulators on GaN and silicon carbide", "design": {"channel": "GaN", "host": "Y", "guest": "Si", "share": 0.2, "nitrogen": 0.1}, "what": "one cell of amorphous Y₀.₈Si₀.₂O₁.₃₇N₀.₁₅", "formula": "Y32N6O55Si8", "method": "Quenched from the melt with the learned potential PET-MAD, which also gave the vibrations, and relaxed with its cell in r²SCAN (our DFT code). The gap with vibrations is from one snapshot, so its difference from the gap at rest is noisy. A gap is at Γ. It passes over one filled level for every 20 anions, and up to as many empty ones that are spread over fewer than ten atoms. The optical permittivity is from r²SCAN in VASP.", "check_against_measurements": {"summary": "Barriers for holes were compared with 18 photoemission values from three groups, mostly of simple oxides on GaN. A change of insulator within one group's values was 0.63 eV off, against 1.03 eV for predicting no change, but among the metal oxides alone it was hardly better than predicting no change. Barriers for electrons failed the same check (1.6 eV off, no better than no change), and oxynitrides, the interface's own dipole and the other properties are unchecked.", "properties": {"barrier for holes": {"bar": "missed, with an error in a change of 0.63 eV, where 0.5 was allowed and predicting no change gives 1.03", "least_change_taken_as_resolved": "0.65 eV"}}, "failed": {"barrier for electrons": "an error in a change of 1.63 eV, against a bar of 0.50 and 1.60 for predicting no change"}}, "known_limit": "Against 12 measured cases on GaN and SiC, ten of this method's conduction edges were within about 0.8 eV, as often high as low. MgO's was about 3 eV too low, and that of an oxide of Al and Ti 1.5 eV too high. So a change in the barrier for electrons between insulators was no better than predicting none.", "caveats": ["By our own rule, a cell is partly crystallised if its cations' strongest Bragg peak is over half a perfect crystal's. Glassy ones have 0.15 to 0.4 of it, and some lie between.", "The hybrid's gaps of these glasses can miss those of real films by about 2 eV either way. Silica's is 9.9 eV against a measured 8.9 (Afanas'ev and Stesmans, 2000), and MgO's barriers on GaN are 2.3 eV for holes and 0.1 for electrons, against a measured 1.2 and 2.8 (Supardan and colleagues, 2019)."], "quench_ps": 13.8, "partly_crystallised": false, "density_g_cm3": 4.66, "optical_permittivity_zz": 3.793, "gap_ev": {"r2scan": 3.765, "hse06": 4.6, "dielectric_dependent_pbe0": 5.443, "dielectric_dependent_pbe0_with_vibrations": 5.062}, "cations": {"Si": {"anions_around": 4.0, "median_bond_angstrom": 1.645}, "Y": {"anions_around": 6.406, "median_bond_angstrom": 2.307}}, "largest_force_left_ev_angstrom": 0.044, "structure_from_learned_potential": {"lattice_angstrom": [[11.303, 0.0, 0.0], [0.0, 11.303, 0.0], [0.0, 0.0, 11.303]], "sites_fractional": [["O", 0.6791, 0.0013, 0.16], ["Y", 0.91, 0.5442, 0.4206], ["Y", 0.1766, 0.0438, 0.3738], ["Y", 0.5442, 0.0262, 0.7754], ["O", 0.0422, 0.9126, 0.2894], ["O", 0.6702, 0.2753, 0.4535], ["O", 0.7428, 0.7712, 0.8235], ["Y", 0.9275, 0.8445, 0.4405], ["Si", 0.6887, 0.3151, 0.3158], ["Y", 0.0276, 0.5, 0.8454], ["O", 0.4499, 0.3577, 0.0184], ["O", 0.9347, 0.3918, 0.5314], ["Y", 0.8672, 0.1379, 0.834], ["Y", 0.1434, 0.5334, 0.1422], ["O", 0.0647, 0.1418, 0.9118], ["O", 0.0744, 0.2165, 0.368], ["O", 0.5338, 0.0172, 0.4638], ["O", 0.6679, 0.665, 0.1424], ["Y", 0.48, 0.987, 0.2783], ["N", 0.1552, 0.4261, 0.9687], ["Y", 0.5371, 0.3318, 0.8181], ["Si", 0.8061, 0.864, 0.7317], ["O", 0.5743, 0.6985, 0.5873], ["O", 0.2974, 0.0357, 0.5561], ["O", 0.3005, 0.9077, 0.3202], ["Y", 0.9962, 0.816, 0.9449], ["O", 0.084, 0.9628, 0.5413], ["Y", 0.7131, 0.08, 0.5233], ["O", 0.3589, 0.382, 0.7923], ["Y", 0.5575, 0.6868, 0.7972], ["N", 0.2712, 0.6987, 0.546], ["O", 0.8663, 0.2649, 0.0284], ["Y", 0.4725, 0.727, 0.1118], ["O", 0.1391, 0.4142, 0.7105], ["O", 0.0624, 0.6874, 0.8179], ["O", 0.8941, 0.8093, 0.6342], ["O", 0.7311, 0.5397, 0.5127], ["Y", 0.3278, 0.8485, 0.8583], ["O", 0.7251, 0.4519, 0.2829], ["O", 0.3249, 0.3443, 0.5209], ["N", 0.6026, 0.4824, 0.707], ["Y", 0.3104, 0.5084, 0.646], ["Y", 0.0967, 0.7707, 0.6492], ["O", 0.5034, 0.5189, 0.4771], ["Y", 0.8707, 0.9974, 0.2141], ["O", 0.8241, 0.7051, 0.335], ["Si", 0.3655, 0.0437, 0.0209], ["O", 0.4511, 0.8626, 0.7128], ["O", 0.9766, 0.4867, 0.2406], ["Si", 0.1071, 0.0805, 0.0325], ["O", 0.1837, 0.9249, 0.7412], ["N", 0.0347, 0.6865, 0.4787], ["Y", 0.2077, 0.2665, 0.8359], ["O", 0.8915, 0.9401, 0.8259], ["O", 0.2523, 0.3974, 0.2299], ["O", 0.1427, 0.1618, 0.6698], ["O", 0.8675, 0.3614, 0.8161], ["O", 0.0202, 0.1126, 0.1413], ["O", 0.5241, 0.8284, 0.9407], ["Y", 0.4267, 0.1839, 0.5133], ["O", 0.5162, 0.7968, 0.3166], ["O", 0.1744, 0.499, 0.4681], ["O", 0.6786, 0.3618, 0.9617], ["O", 0.3538, 0.6434, 0.7937], ["O", 0.3515, 0.9098, 0.0791], ["Y", 0.3409, 0.5164, 0.943], ["Y", 0.8608, 0.6495, 0.1497], ["Y", 0.6978, 0.8971, 0.9892], ["Y", 0.1134, 0.3191, 0.5322], ["O", 0.29, 0.6688, 0.0675], ["Si", 0.1716, 0.6448, 0.4461], ["Y", 0.6301, 0.6442, 0.342], ["O", 0.5689, 0.2951, 0.233], ["Si", 0.6014, 0.5553, 0.5776], ["O", 0.2441, 0.1271, 0.0696], ["Y", 0.6605, 0.1765, 0.0781], ["O", 0.8599, 0.8452, 0.0812], ["O", 0.5439, 0.1913, 0.6757], ["Si", 0.8214, 0.3788, 0.9532], ["Y", 0.4257, 0.83, 0.5215], ["O", 0.7892, 0.2252, 0.2549], ["Y", 0.9727, 0.2896, 0.2202], ["N", 0.6868, 0.0817, 0.91], ["O", 0.3583, 0.1468, 0.3294], ["O", 0.8176, 0.1783, 0.6553], ["O", 0.1214, 0.9371, 0.0213], ["O", 0.4691, 0.1044, 0.1018], ["O", 0.0441, 0.6974, 0.0943], ["Y", 0.3687, 0.2642, 0.1706], ["O", 0.5214, 0.5884, 0.9683], ["O", 0.8158, 0.9924, 0.3942], ["O", 0.7067, 0.9475, 0.6704], ["Y", 0.7744, 0.3611, 0.6228], ["Y", 0.3497, 0.4906, 0.3632], ["Si", 0.1764, 0.0254, 0.637], ["N", 0.3692, 0.0551, 0.8759], ["O", 0.2163, 0.6497, 0.3058], ["Y", 0.5952, 0.4748, 0.105], ["O", 0.866, 0.5078, 0.996], ["O", 0.4758, 0.5582, 0.2306], ["Y", 0.1916, 0.817, 0.1851]]}, "structure_after_r2scan": {"lattice_angstrom": [[11.233, -0.331, -0.015], [-0.331, 11.275, 0.19], [-0.015, 0.19, 11.362]], "sites_fractional": [["O", 0.6925, 0.9935, 0.1548], ["Y", 0.9015, 0.538, 0.4138], ["Y", 0.1798, 0.0477, 0.3829], ["Y", 0.5578, 0.0315, 0.769], ["O", 0.0495, 0.9068, 0.2962], ["O", 0.6492, 0.2782, 0.4501], ["O", 0.7404, 0.7751, 0.8234], ["Y", 0.9261, 0.8354, 0.4467], ["Si", 0.6859, 0.3194, 0.3138], ["Y", 0.0226, 0.5043, 0.8397], ["O", 0.4411, 0.3653, 0.0143], ["O", 0.9195, 0.3885, 0.5301], ["Y", 0.875, 0.1361, 0.8187], ["Y", 0.1417, 0.5344, 0.1354], ["O", 0.0592, 0.1379, 0.9231], ["O", 0.0706, 0.2105, 0.3813], ["O", 0.5344, 0.0184, 0.4648], ["O", 0.6683, 0.6694, 0.1377], ["Y", 0.4736, 0.9881, 0.2783], ["N", 0.1446, 0.429, 0.9645], ["Y", 0.526, 0.3331, 0.8253], ["Si", 0.8118, 0.8635, 0.7271], ["O", 0.5801, 0.7045, 0.5865], ["O", 0.285, 0.0658, 0.5662], ["O", 0.3024, 0.907, 0.3412], ["Y", 0.0084, 0.8222, 0.9383], ["O", 0.082, 0.9588, 0.5474], ["Y", 0.7239, 0.0787, 0.5035], ["O", 0.3499, 0.3823, 0.7931], ["Y", 0.5569, 0.6894, 0.7936], ["N", 0.2693, 0.6983, 0.5485], ["O", 0.8651, 0.2714, 0.0453], ["Y", 0.4729, 0.7266, 0.1108], ["O", 0.13, 0.4157, 0.71], ["O", 0.072, 0.6914, 0.8208], ["O", 0.895, 0.7967, 0.6383], ["O", 0.7221, 0.5406, 0.51], ["Y", 0.3344, 0.8467, 0.8518], ["O", 0.7244, 0.4601, 0.2838], ["O", 0.3204, 0.3401, 0.5199], ["N", 0.5909, 0.4863, 0.7076], ["Y", 0.3136, 0.5071, 0.6412], ["Y", 0.1031, 0.7685, 0.6462], ["O", 0.4901, 0.531, 0.4798], ["Y", 0.8831, 0.9767, 0.2103], ["O", 0.8262, 0.7062, 0.3274], ["Si", 0.3759, 0.0437, 0.0219], ["O", 0.455, 0.8678, 0.706], ["O", 0.9752, 0.4838, 0.2398], ["Si", 0.1129, 0.0816, 0.0414], ["O", 0.1807, 0.9275, 0.7485], ["N", 0.034, 0.6792, 0.4775], ["Y", 0.1894, 0.2773, 0.8392], ["O", 0.9029, 0.941, 0.8156], ["O", 0.2398, 0.3875, 0.2233], ["O", 0.1138, 0.1573, 0.6836], ["O", 0.8632, 0.3545, 0.8206], ["O", 0.0333, 0.1139, 0.1531], ["O", 0.522, 0.8282, 0.9382], ["Y", 0.4363, 0.1942, 0.5117], ["O", 0.5154, 0.7953, 0.3093], ["O", 0.1734, 0.4944, 0.4718], ["O", 0.6748, 0.3551, 0.9645], ["O", 0.3554, 0.6438, 0.7881], ["O", 0.3591, 0.9143, 0.0972], ["Y", 0.3376, 0.5194, 0.9393], ["Y", 0.863, 0.6463, 0.1456], ["Y", 0.703, 0.8929, 0.9864], ["Y", 0.0963, 0.3142, 0.5402], ["O", 0.2916, 0.6669, 0.0618], ["Si", 0.171, 0.6404, 0.4478], ["Y", 0.6279, 0.6443, 0.3354], ["O", 0.5752, 0.2946, 0.2207], ["Si", 0.596, 0.5608, 0.5774], ["O", 0.2555, 0.1297, 0.0606], ["Y", 0.6752, 0.17, 0.0799], ["O", 0.8683, 0.8407, 0.0709], ["O", 0.5518, 0.207, 0.6795], ["Si", 0.8198, 0.3753, 0.9569], ["Y", 0.4331, 0.825, 0.5174], ["O", 0.7901, 0.2316, 0.2757], ["Y", 0.9789, 0.2865, 0.2292], ["N", 0.7007, 0.0794, 0.9072], ["O", 0.3612, 0.1498, 0.3298], ["O", 0.8151, 0.1796, 0.643], ["O", 0.1252, 0.9394, 0.0365], ["O", 0.4773, 0.1119, 0.1031], ["O", 0.0487, 0.7006, 0.0955], ["Y", 0.3703, 0.2664, 0.1677], ["O", 0.5219, 0.5916, 0.9653], ["O", 0.8235, 0.9824, 0.3882], ["O", 0.7187, 0.9481, 0.6598], ["Y", 0.7523, 0.3549, 0.6217], ["Y", 0.3385, 0.4794, 0.3603], ["Si", 0.1656, 0.0317, 0.6458], ["N", 0.3884, 0.0469, 0.8782], ["O", 0.218, 0.6455, 0.3074], ["Y", 0.5958, 0.477, 0.0985], ["O", 0.8626, 0.5105, 0.9898], ["O", 0.4745, 0.5474, 0.2278], ["Y", 0.1926, 0.8179, 0.1973]]}, "run_times": ["r²SCAN and HSE06 on the channel's crystal in our DFT code (4 atoms): 11 s on 16 vCPUs (Intel Xeon).", "melt, quench and vibrations of the glass with PET-MAD, 6 runs (101 atoms): 1,606 to 2,241 s each on 4 vCPUs (AMD EPYC).", "r²SCAN relaxation of the glass in our DFT code, 6 runs (101 atoms): 169 to 1,424 s each on 16 vCPUs (Intel Xeon).", "levels of the glass in our DFT code, once with HSE06 and twice with dielectric-dependent PBE0, 6 runs (101 atoms): 273 to 439 s each on 16 vCPUs (Intel Xeon).", "melt and quench of the insulator on the channel with PET-MAD, 10 runs (290 atoms): 866 to 1,976 s each on 16 vCPUs (AMD EPYC, Intel Xeon).", "r²SCAN relaxation of the stack in our DFT code, 10 runs (380 atoms): 335 to 1,634 s each on 16 vCPUs (Intel Xeon)."]}